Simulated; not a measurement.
{"material": "RhO₂ on 6H-SiC(0001)", "family": "contacts to silicon carbide", "design": {"semiconductor": "6H-SiC", "face": "(0001)", "contact": "RhO2"}, "name": "RhO₂ on 6H-SiC(0001)", "semiconductor": "6H-SiC", "semiconductor_face": "(0001)", "contact": "RhO2", "contact_structure": "relaxed from COD 1538934", "contact_space_group": "P4_2/mnm", "spin": "none, so any magnetic order is left out", "terminating_element": null, "segregated_element": null, "method": "Periodic cells of alternating semiconductor and contact, each with two interfaces and its own orientation of the contact, which takes the strain. The learned potential PET-MAD chose each cell's endings and arrangement. Our DFT code then relaxed all but the semiconductor's middle in r²SCAN (PAW, 480 eV). A barrier joins r²SCAN's Fermi level to the bulk's HSE06 band edges through the electrostatic potential in that middle, with spin–orbit coupling in the valence edge. It is the named face's, and the interface energy is the mean of that face's and the opposite one's. The interface energy is against the bulk semiconductor and the strained contact, whose strain energy is the learned potential's, at the chemical potentials given, which are in the middle of any range that is left free, and against the pure element for any added atoms. That with no reservoir has each cell at the potentials that favour it least, of those that the two crystals allow. A relaxation has settled once its forces are under 0.12 eV/Å and the next step promises under 0.03 eV, or once they are under 0.35 eV/Å and two steps have gained under 0.03 eV.", "check_against_measurements": {"summary": "This method failed its comparison with measurements on such contacts. Against 8 published barriers of cleanly laid or reacted contacts on bare 6H-SiC, it was 0.39 eV off (root mean square), and 0.18 eV too high on average. Seven more, on oxygen-covered 3C-SiC, were 0.71 eV too low. Over all 15, the difference between two contacts was 0.51 eV off, which is worse than the 0.41 eV of predicting none, and had the right sign in only 12 of 23 pairs that differ by 0.2 eV or more. Most compounds, and interface energies, are unchecked. The calculated gaps are 0.11 to 0.14 eV under the measured ones in Hara's thesis (Kyoto University). So these values are this method's, and aren't known to be a real contact's.", "properties": {}}, "notes": ["on this polar face the barrier is rough, as the potential's slope in the semiconductor's middle is followed in a straight line to the face", "every interface is clean and at 0 K; the search lets the outer 3 to 4 Å of each crystal mix, which for a reactive metal can take up most or all of the contact, as that may be only 11 Å thick", "the search is short and can miss the lowest arrangement, and the barriers have no image lowering or band bending", "the k-mesh is shifted to leave out the zone's centre, so states at a band's very edge aren't sampled; a negative barrier means that the Fermi level lies in the band, and its size is rough", "VASP supplied the band edges' small steps from the k-mesh to the true extrema, and the spin–orbit shift", "the search could add or remove outer atoms, so the element that meets the contact needn't be the one that usually ends this face"], "caution": "Some of these results are doubtful; see the notes after them.", "electron_barrier_eV": 1.66, "hole_barrier_eV": 1.25, "hse06_band_gap_eV": 2.91, "interface_energy_J_per_m2": -4.4, "interface_energy_with_no_reservoir_J_per_m2": -3.08, "values_are": "means over the cells", "cells_without_a_result": 0, "barrier_standard_error_eV": 0.44, "barrier_standard_error_is": "from these cells' scatter", "chemical_potentials_against_the_elements_eV": {"Si": -0.36, "C": -0.36, "Rh": -1.43, "O": -0.71}, "cells": [{"contact_face": "(111)", "contact_strains_percent": [6.1, -3.7], "area_angstrom2": 57.4, "formula": "C63O44Rh18Si72", "electron_barrier_eV": 1.22, "hole_barrier_eV": 1.69, "interface_energy_J_per_m2": -4.93, "rough_electron_barrier_at_the_opposite_face_eV": 2.2, "k_mesh": [6, 4, 1], "largest_force_eV_per_angstrom": 0.228, "relaxation_settled": true, "thickest_mixed_layer_angstrom": 2.4, "contact_atoms": 62, "contact_atoms_over_3.6_angstrom_from_the_semiconductors": 24, "structure_from_the_learned_potential": {"lattice_angstrom": [[0.0, 5.329, 0.0], [-10.768, -2.664, 0.0], [-4.405, 0.838, 36.891]], "species": ["O", "Rh", "Rh", "O", "O", "O", "O", "Si", "O", "Si", "O", "Si", "O", "O", "O", "O", "O", "O", "O", "Si", "Si", "Rh", "Si", "Si", "C", "C", "C", "C", "C", "C", "C", "Si", "Si", "Si", "Si", "Si", "Si", "Si", "C", "C", "C", "C", "C", "C", "C", "Si", "Si", "Si", "Si", "Si", "Si", "Si", "C", "C", "C", "C", "C", "C", "C", "Si", "Si", "Si", "Si", "Si", "Si", "Si", "C", "C", "C", "C", "C", "C", "C", "Si", "Si", "Si", "Si", "Si", "Si", "Si", "C", "C", "C", "C", "C", "C", "C", "Si", "Si", "Si", "Si", "Si", "Si", "Si", "C", "C", "C", "C", "C", "C", "C", "Si", "Si", "Si", "Si", "Si", "Si", "Si", "C", "C", "C", "C", "C", "C", "C", "Si", "Si", "Si", "Si", "Si", "Si", "Si", "C", "C", "C", "C", "C", "C", "C", "Si", "Si", "Si", "Si", "Si", "Si", "Si", "C", "C", "C", "C", "C", "C", "C", "Si", "Si", "Si", "Si", "Si", "Si", "Si", "O", "O", "O", "O", "O", "O", "O", "Si", "Rh", "Rh", "Si", "Rh", "O", "O", "O", "O", "O", "O", "Rh", "O", "Rh", "Rh", "Rh", "O", "O", "O", "O", "Rh", "Rh", "O", "O", "O", "O", "Rh", "Rh", "O", "O", "O", "O", "Rh", "Rh", "O", "O", "O", "O", "Rh", "Rh"], "cartesian_positions_angstrom": [[-0.999, 3.344, -15.972], [-5.129, 2.294, -15.707], [-10.286, -0.404, -15.857], [-6.68, 0.848, -15.468], [-3.952, 4.037, -15.445], [-9.727, 2.844, -15.301], [-2.194, 0.684, -15.284], [-3.307, -0.144, -14.532], [-4.546, 0.838, -13.992], [-6.143, 0.535, -13.996], [-10.058, 0.518, -13.947], [-10.012, 2.141, -13.89], [-6.655, -0.859, -13.297], [-0.378, 0.336, -13.076], [-2.686, -0.5, -12.911], [-4.558, 3.19, -12.796], [-2.185, 2.191, -12.795], [-8.821, 2.479, -12.774], [-6.637, 1.65, -12.789], [-6.078, 3.274, -12.311], [-1.657, 0.77, -12.234], [-9.692, -0.558, -12.124], [-3.102, 3.348, -12.149], [-8.202, 1.138, -12.003], [-6.195, 3.548, -10.485], [-10.683, 0.819, -10.424], [-1.56, 0.819, -10.407], [-3.066, 3.51, -10.365], [-4.624, 0.887, -10.342], [-9.267, -1.686, -10.311], [-7.695, 0.986, -10.268], [-4.629, -0.834, -9.822], [-1.48, 4.363, -9.82], [-7.728, -0.854, -9.787], [-6.094, 1.772, -9.76], [-3.136, 1.7, -9.753], [-0.015, 1.777, -9.733], [-9.277, 1.848, -9.719], [-1.523, 4.419, -7.907], [-4.622, -0.91, -7.898], [-7.678, -0.878, -7.881], [-6.154, 1.794, -7.859], [-3.066, 1.766, -7.859], [-9.243, 1.798, -7.839], [-0.026, 1.771, -7.838], [-3.079, -0.018, -7.268], [-9.234, 0.001, -7.25], [-6.144, 0.007, -7.251], [-4.612, 2.66, -7.242], [-7.688, 2.678, -7.237], [-1.546, 2.658, -7.23], [-0.014, 0.0, -7.224], [-9.23, -0.001, -5.348], [-6.15, 0.001, -5.349], [-7.693, 2.669, -5.34], [-3.076, -0.007, -5.359], [-4.614, 2.664, -5.343], [-0.009, -0.002, -5.334], [-1.543, 2.667, -5.336], [-0.001, 1.778, -4.723], [-7.69, -0.885, -4.725], [-9.231, 1.777, -4.724], [-4.614, -0.89, -4.727], [-6.153, 1.777, -4.726], [-1.544, 4.439, -4.719], [-3.079, 1.772, -4.727], [0.0, 1.776, -2.831], [-7.692, -0.888, -2.831], [-9.23, 1.776, -2.831], [-4.615, -0.888, -2.831], [-6.153, 1.776, -2.831], [-1.538, 4.441, -2.831], [-3.077, 1.776, -2.831], [-1.538, 0.888, -2.204], [-9.23, -1.776, -2.204], [0.0, 3.553, -2.204], [-6.153, 3.553, -2.204], [-7.692, 0.888, -2.204], [-3.077, 3.553, -2.204], [-4.615, 0.888, -2.204], [-1.538, 0.888, -0.317], [-9.23, -1.776, -0.317], [0.0, 3.553, -0.317], [-6.153, 3.553, -0.317], [-7.692, 0.888, -0.317], [-3.077, 3.553, -0.317], [-4.615, 0.888, -0.317], [-9.23, 0.0, 0.314], [-6.153, 0.0, 0.314], [-7.692, 2.664, 0.314], [-3.077, 0.0, 0.314], [-4.615, 2.664, 0.314], [0.0, 0.0, 0.314], [-1.538, 2.664, 0.314], [-9.23, 0.0, 2.206], [-6.153, 0.0, 2.206], [-7.692, 2.664, 2.206], [-3.077, 0.0, 2.206], [-4.615, 2.664, 2.206], [0.0, 0.0, 2.206], [-1.538, 2.664, 2.206], [-1.538, 0.888, 2.831], [-9.23, -1.776, 2.831], [0.0, 3.553, 2.831], [-6.153, 3.553, 2.831], [-7.692, 0.888, 2.831], [-3.077, 3.553, 2.831], [-4.615, 0.888, 2.831], [-1.538, 0.889, 4.726], [-9.228, -1.774, 4.727], [-0.002, 3.552, 4.726], [-6.152, 3.554, 4.726], [-7.693, 0.891, 4.725], [-3.077, 3.553, 4.727], [-4.614, 0.888, 4.724], [0.001, 1.774, 5.344], [-7.688, -0.884, 5.341], [-9.235, 1.778, 5.342], [-4.615, -0.887, 5.345], [-6.152, 1.775, 5.338], [-1.539, 4.442, 5.341], [-3.077, 1.776, 5.344], [-1.542, 4.445, 7.24], [-6.153, 1.772, 7.238], [-10.766, -0.891, 7.25], [-7.68, -0.881, 7.244], [-3.08, 1.778, 7.247], [-9.239, 1.78, 7.246], [-4.616, -0.886, 7.253], [-7.688, 2.665, 7.831], [-1.536, 2.672, 7.85], [-9.223, -0.0, 7.849], [-3.076, -0.0, 7.86], [-4.625, 2.664, 7.856], [-0.015, 5.326, 7.872], [-6.144, 0.007, 7.873], [-7.686, 2.665, 9.722], [-1.533, 2.672, 9.747], [-9.208, 0.002, 9.763], [-4.634, 2.661, 9.766], [-3.077, -0.002, 9.783], [-0.028, 5.32, 9.818], [-6.136, 0.011, 9.83], [-9.217, 1.791, 10.312], [-3.073, 1.784, 10.32], [-10.758, -0.869, 10.36], [-7.674, -0.912, 10.332], [-4.598, -0.903, 10.375], [-1.572, 4.418, 10.418], [-6.18, 1.8, 10.413], [-3.07, 1.949, 11.961], [-9.117, 1.88, 11.981], [-10.701, -0.793, 11.991], [-7.588, -1.059, 12.016], [-4.444, 4.282, 12.077], [-6.344, 1.879, 12.081], [-1.826, 4.311, 12.12], [-3.139, 3.398, 12.745], [-9.159, 0.075, 12.974], [-10.748, -2.551, 13.124], [-7.518, 2.701, 13.193], [-6.024, -0.064, 13.267], [-9.018, -1.804, 13.886], [-7.664, 1.124, 14.003], [-10.573, 1.052, 13.994], [-6.415, 3.525, 14.154], [-3.377, 2.962, 14.249], [-0.928, 1.22, 14.471], [-2.783, 0.739, 14.667], [-4.627, 0.008, 14.736], [-9.361, 1.546, 15.447], [-10.247, -0.804, 15.898], [-4.872, 3.496, 15.665], [-2.622, 0.662, 16.559], [-8.046, 2.121, 16.724], [-10.625, -2.789, 16.611], [-5.266, 1.667, 16.642], [-1.683, 4.348, 16.791], [-6.95, 0.561, 16.904], [-3.386, 3.373, 16.918], [-8.701, -0.63, 17.085], [-0.734, 2.586, 17.157], [-6.004, -1.127, 17.03], [-9.091, 3.024, 18.07], [-3.687, 1.656, 17.902], [-1.456, 4.391, 18.78], [-6.73, 0.47, 18.84], [-9.504, 1.246, 18.868], [-4.054, -0.066, 18.844], [-0.449, 2.782, 19.126], [-5.753, -1.21, 19.036], [-2.152, 1.779, 19.362], [-7.526, 3.105, 19.255], [-10.138, -1.474, 19.492], [-4.638, 2.537, 19.306], [-7.967, 1.368, 20.048], [-2.602, -0.178, 20.086]]}, "structure_relaxed_in_r2scan": {"lattice_angstrom": [[0.0, 5.329, 0.0], [-10.768, -2.664, 0.0], [-4.249, 0.843, 37.046]], "species": ["O", "Rh", "Rh", "O", "O", "O", "O", "Si", "O", "Si", "O", "Si", "O", "O", "O", "O", "O", "O", "O", "Si", "Si", "Rh", "Si", "Si", "C", "C", "C", "C", "C", "C", "C", "Si", "Si", "Si", "Si", "Si", "Si", "Si", "C", "C", "C", "C", "C", "C", "C", "Si", "Si", "Si", "Si", "Si", "Si", "Si", "C", "C", "C", "C", "C", "C", "C", "Si", "Si", "Si", "Si", "Si", "Si", "Si", "C", "C", "C", "C", "C", "C", "C", "Si", "Si", "Si", "Si", "Si", "Si", "Si", "C", "C", "C", "C", "C", "C", "C", "Si", "Si", "Si", "Si", "Si", "Si", "Si", "C", "C", "C", "C", "C", "C", "C", "Si", "Si", "Si", "Si", "Si", "Si", "Si", "C", "C", "C", "C", "C", "C", "C", "Si", "Si", "Si", "Si", "Si", "Si", "Si", "C", "C", "C", "C", "C", "C", "C", "Si", "Si", "Si", "Si", "Si", "Si", "Si", "C", "C", "C", "C", "C", "C", "C", "Si", "Si", "Si", "Si", "Si", "Si", "Si", "O", "O", "O", "O", "O", "O", "O", "Si", "Rh", "Rh", "Si", "Rh", "O", "O", "O", "O", "O", "O", "Rh", "O", "Rh", "Rh", "Rh", "O", "O", "O", "O", "Rh", "Rh", "O", "O", "O", "O", "Rh", "Rh", "O", "O", "O", "O", "Rh", "Rh", "O", "O", "O", "O", "Rh", "Rh"], "cartesian_positions_angstrom": [[-1.01, 3.335, -16.014], [-5.091, 2.309, -15.787], [-10.376, -0.47, -15.756], [-6.782, 0.967, -15.442], [-3.888, 4.026, -15.505], [-9.699, 2.823, -15.3], [-2.198, 0.682, -15.284], [-3.315, -0.158, -14.525], [-4.594, 0.79, -14.035], [-6.204, 0.578, -13.998], [-10.219, 0.526, -13.918], [-10.048, 2.138, -13.884], [-6.721, -0.822, -13.306], [-0.386, 0.399, -13.105], [-2.674, -0.507, -12.927], [-4.596, 3.251, -12.842], [-2.256, 2.174, -12.817], [-8.845, 2.415, -12.791], [-6.64, 1.696, -12.788], [-6.11, 3.322, -12.305], [-1.668, 0.787, -12.233], [-9.725, -0.534, -12.112], [-3.144, 3.348, -12.156], [-8.218, 1.111, -11.982], [-6.197, 3.562, -10.481], [-10.684, 0.815, -10.401], [-1.552, 0.828, -10.413], [-3.08, 3.514, -10.379], [-4.624, 0.897, -10.357], [-9.259, -1.693, -10.308], [-7.692, 0.97, -10.268], [-4.634, -0.828, -9.819], [-1.493, 4.367, -9.824], [-7.731, -0.858, -9.768], [-6.098, 1.782, -9.761], [-3.132, 1.709, -9.756], [-0.003, 1.771, -9.71], [-9.273, 1.844, -9.715], [-1.522, 4.422, -7.909], [-4.626, -0.91, -7.9], [-7.675, -0.877, -7.87], [-6.149, 1.796, -7.861], [-3.062, 1.769, -7.865], [-9.236, 1.799, -7.837], [-0.026, 1.764, -7.829], [-3.08, -0.016, -7.274], [-9.232, 0.0, -7.245], [-6.144, 0.009, -7.246], [-4.609, 2.661, -7.241], [-7.68, 2.679, -7.232], [-1.543, 2.659, -7.23], [-0.012, -0.004, -7.22], [-9.229, 0.0, -5.346], [-6.145, 0.003, -5.344], [-7.692, 2.669, -5.335], [-3.072, -0.01, -5.362], [-4.608, 2.661, -5.341], [-0.008, -0.004, -5.331], [-1.542, 2.667, -5.337], [-0.002, 1.778, -4.722], [-7.688, -0.884, -4.724], [-9.23, 1.777, -4.721], [-4.61, -0.892, -4.727], [-6.15, 1.778, -4.724], [-1.541, 4.436, -4.718], [-3.075, 1.77, -4.726], [0.0, 1.776, -2.831], [-7.692, -0.888, -2.831], [-9.23, 1.776, -2.831], [-4.615, -0.888, -2.831], [-6.153, 1.776, -2.831], [-1.538, 4.441, -2.831], [-3.077, 1.776, -2.831], [-1.538, 0.888, -2.204], [-9.23, -1.776, -2.204], [0.0, 3.553, -2.204], [-6.153, 3.553, -2.204], [-7.692, 0.888, -2.204], [-3.077, 3.553, -2.204], [-4.615, 0.888, -2.204], [-1.538, 0.888, -0.317], [-9.23, -1.776, -0.317], [0.0, 3.553, -0.317], [-6.153, 3.553, -0.317], [-7.692, 0.888, -0.317], [-3.077, 3.553, -0.317], [-4.615, 0.888, -0.317], [-9.23, 0.0, 0.314], [-6.153, 0.0, 0.314], [-7.692, 2.664, 0.314], [-3.077, 0.0, 0.314], [-4.615, 2.664, 0.314], [0.0, 0.0, 0.314], [-1.538, 2.664, 0.314], [-9.23, 0.0, 2.206], [-6.153, 0.0, 2.206], [-7.692, 2.664, 2.206], [-3.077, 0.0, 2.206], [-4.615, 2.664, 2.206], [0.0, 0.0, 2.206], [-1.538, 2.664, 2.206], [-1.538, 0.888, 2.831], [-9.23, -1.776, 2.831], [0.0, 3.553, 2.831], [-6.153, 3.553, 2.831], [-7.692, 0.888, 2.831], [-3.077, 3.553, 2.831], [-4.615, 0.888, 2.831], [-1.539, 0.891, 4.722], [-9.226, -1.774, 4.724], [-0.005, 3.556, 4.721], [-6.153, 3.551, 4.727], [-7.693, 0.891, 4.723], [-3.083, 3.555, 4.725], [-4.615, 0.888, 4.725], [0.0, 1.778, 5.342], [-7.686, -0.882, 5.35], [-9.237, 1.779, 5.344], [-4.622, -0.885, 5.357], [-6.154, 1.772, 5.351], [-1.546, 4.445, 5.342], [-3.08, 1.779, 5.35], [-1.548, 4.447, 7.228], [-6.157, 1.774, 7.244], [-10.767, -0.884, 7.232], [-7.677, -0.879, 7.245], [-3.083, 1.777, 7.245], [-9.245, 1.782, 7.236], [-4.626, -0.882, 7.259], [-7.696, 2.668, 7.848], [-1.538, 2.675, 7.852], [-9.222, 0.001, 7.854], [-3.082, -0.002, 7.874], [-4.63, 2.667, 7.879], [-0.026, 5.335, 7.864], [-6.148, 0.014, 7.921], [-7.703, 2.668, 9.716], [-1.529, 2.674, 9.735], [-9.21, 0.001, 9.748], [-4.638, 2.657, 9.768], [-3.074, -0.007, 9.775], [-0.039, 5.332, 9.78], [-6.137, 0.012, 9.89], [-9.245, 1.791, 10.291], [-3.072, 1.774, 10.312], [-10.758, -0.868, 10.356], [-7.688, -0.917, 10.375], [-4.58, -0.914, 10.435], [-1.566, 4.421, 10.419], [-6.195, 1.83, 10.463], [-2.997, 1.91, 11.939], [-9.3, 1.85, 11.937], [-10.659, -0.809, 11.993], [-7.708, -1.073, 12.04], [-4.315, 4.231, 12.063], [-6.392, 2.092, 12.076], [-1.738, 4.281, 12.126], [-3.087, 3.345, 12.733], [-9.155, 0.134, 12.976], [-10.694, -2.516, 13.164], [-7.37, 2.943, 13.208], [-5.992, 0.427, 14.528], [-9.008, -1.673, 13.955], [-7.756, 1.341, 13.961], [-10.533, 1.114, 14.057], [-6.362, 3.669, 14.297], [-3.265, 2.833, 14.241], [-0.776, 1.265, 14.548], [-2.539, 0.656, 14.926], [-4.268, -0.251, 14.949], [-9.235, 1.547, 15.44], [-10.009, -0.846, 15.926], [-4.641, 3.337, 15.754], [-2.404, 0.577, 16.789], [-7.878, 1.927, 16.745], [-10.427, -2.833, 16.744], [-5.052, 1.552, 16.809], [-1.477, 4.27, 16.966], [-6.688, 0.416, 16.932], [-3.123, 3.187, 16.992], [-8.443, -0.769, 17.083], [-0.466, 2.511, 17.217], [-5.709, -1.232, 17.186], [-8.846, 2.895, 18.104], [-3.465, 1.56, 18.09], [-1.263, 4.226, 18.957], [-6.591, 0.324, 18.962], [-9.284, 1.188, 19.017], [-3.817, -0.134, 19.047], [-0.218, 2.635, 19.208], [-5.558, -1.301, 19.17], [-1.898, 1.611, 19.438], [-7.271, 2.983, 19.299], [-9.848, -1.546, 19.523], [-4.409, 2.481, 19.468], [-7.732, 1.284, 20.177], [-2.361, -0.281, 20.288]]}}, {"contact_face": "(101)", "contact_strains_percent": [2.9, -2.1], "area_angstrom2": 49.2, "formula": "C54O40Rh16Si62", "electron_barrier_eV": 2.11, "hole_barrier_eV": 0.8, "interface_energy_J_per_m2": -3.86, "rough_electron_barrier_at_the_opposite_face_eV": 0.95, "k_mesh": [6, 4, 1], "largest_force_eV_per_angstrom": 0.136, "relaxation_settled": true, "thickest_mixed_layer_angstrom": 1.6, "contact_atoms": 56, "contact_atoms_over_3.6_angstrom_from_the_semiconductors": 23, "structure_from_the_learned_potential": {"lattice_angstrom": [[0.0, 5.329, 0.0], [-9.23, 0.0, 0.0], [1.194, -0.447, 36.412]], "species": ["O", "O", "O", "O", "Rh", "Rh", "Rh", "Rh", "O", "O", "O", "O", "O", "O", "O", "Si", "O", "Si", "Si", "Si", "Si", "Si", "O", "C", "C", "C", "C", "C", "C", "Si", "Si", "Si", "Si", "Si", "Si", "C", "C", "C", "C", "C", "C", "Si", "Si", "Si", "Si", "Si", "Si", "C", "C", "C", "C", "C", "C", "Si", "Si", "Si", "Si", "Si", "Si", "C", "C", "C", "C", "C", "C", "Si", "Si", "Si", "Si", "Si", "Si", "C", "C", "C", "C", "C", "C", "Si", "Si", "Si", "Si", "Si", "Si", "C", "C", "C", "C", "C", "C", "Si", "Si", "Si", "Si", "Si", "Si", "C", "C", "C", "C", "C", "C", "Si", "Si", "Si", "Si", "Si", "Si", "C", "C", "C", "C", "C", "C", "Si", "Si", "Si", "Si", "Si", "Si", "C", "C", "C", "C", "C", "C", "Si", "Si", "Si", "Si", "Si", "Si", "O", "O", "O", "O", "O", "O", "Si", "Si", "Rh", "O", "O", "Rh", "Rh", "Rh", "O", "O", "O", "O", "O", "O", "O", "Rh", "Rh", "Rh", "Rh", "O", "O", "O", "O", "O", "O", "O", "O", "Rh", "Rh", "Rh", "Rh", "O", "O", "O", "O"], "cartesian_positions_angstrom": [[-4.269, 2.838, -15.65], [-3.301, 0.065, -15.597], [-7.919, 0.201, -15.558], [-8.887, 2.845, -15.566], [-2.742, 1.875, -15.087], [-0.247, 4.614, -14.99], [-4.939, 4.558, -14.961], [-7.295, 1.946, -14.901], [-5.614, 0.932, -14.208], [-1.242, 0.865, -14.175], [-6.47, 3.628, -13.963], [-3.486, 1.602, -13.013], [-1.471, 3.25, -12.929], [-4.367, 4.143, -12.869], [-8.237, 2.097, -12.817], [-2.129, 0.677, -12.824], [-8.564, 4.74, -12.797], [-5.22, 1.155, -12.55], [-5.82, 3.321, -12.452], [-9.202, 3.315, -12.22], [-2.827, 3.977, -12.226], [-7.582, 0.67, -12.153], [-1.148, 1.152, -11.608], [-6.175, 3.569, -10.524], [-4.66, 0.9, -10.502], [-3.056, 3.568, -10.434], [-0.001, 3.49, -10.374], [-7.745, 0.85, -10.313], [-1.523, 0.904, -10.223], [-4.636, 4.479, -9.846], [-3.14, 1.786, -9.801], [-6.167, 1.777, -9.796], [-7.688, 4.404, -9.756], [-1.526, 4.409, -9.713], [-9.216, 1.76, -9.615], [-4.623, 4.446, -7.933], [-3.092, 1.781, -7.9], [-6.156, 1.788, -7.899], [-7.684, 4.422, -7.873], [-1.533, 4.434, -7.852], [-9.217, 1.777, -7.78], [-6.149, 0.005, -7.259], [-4.621, 2.675, -7.259], [-3.09, 0.003, -7.256], [-1.552, 2.657, -7.215], [-9.22, 5.314, -7.207], [-7.675, 2.664, -7.203], [-6.152, 5.333, -5.36], [-7.685, 2.665, -5.327], [-3.082, 5.33, -5.36], [-4.617, 2.671, -5.362], [0.002, -0.01, -5.33], [-1.547, 2.661, -5.336], [-7.685, 4.442, -4.71], [-0.001, 1.774, -4.712], [-4.617, 4.443, -4.722], [-6.147, 1.777, -4.716], [-1.545, 4.439, -4.714], [-3.084, 1.776, -4.718], [-7.692, 4.441, -2.831], [0.0, 1.776, -2.831], [-4.615, 4.441, -2.831], [-6.153, 1.776, -2.831], [-1.538, 4.441, -2.831], [-3.077, 1.776, -2.831], [0.0, 3.553, -2.204], [-1.538, 0.888, -2.204], [-6.153, 3.553, -2.204], [-7.692, 0.888, -2.204], [-3.077, 3.553, -2.204], [-4.615, 0.888, -2.204], [0.0, 3.553, -0.317], [-1.538, 0.888, -0.317], [-6.153, 3.553, -0.317], [-7.692, 0.888, -0.317], [-3.077, 3.553, -0.317], [-4.615, 0.888, -0.317], [-6.153, 5.329, 0.314], [-7.692, 2.664, 0.314], [-3.077, 5.329, 0.314], [-4.615, 2.664, 0.314], [0.0, 0.0, 0.314], [-1.538, 2.664, 0.314], [-6.153, 5.329, 2.206], [-7.692, 2.664, 2.206], [-3.077, 5.329, 2.206], [-4.615, 2.664, 2.206], [0.0, 0.0, 2.206], [-1.538, 2.664, 2.206], [0.0, 3.553, 2.831], [-1.538, 0.888, 2.831], [-6.153, 3.553, 2.831], [-7.692, 0.888, 2.831], [-3.077, 3.553, 2.831], [-4.615, 0.888, 2.831], [-0.003, 3.562, 4.714], [-1.543, 0.889, 4.719], [-6.146, 3.553, 4.719], [-7.689, 0.896, 4.712], [-3.078, 3.544, 4.725], [-4.615, 0.882, 4.722], [-7.686, 4.447, 5.33], [-0.002, 1.784, 5.331], [-4.607, 4.437, 5.362], [-6.148, 1.777, 5.35], [-1.55, 4.443, 5.353], [-3.083, 1.766, 5.366], [-9.231, 1.79, 7.203], [-7.68, 4.453, 7.203], [-6.149, 1.78, 7.237], [-1.555, 4.445, 7.241], [-4.601, 4.435, 7.258], [-3.089, 1.757, 7.265], [0.002, 0.008, 7.814], [-7.691, 2.683, 7.834], [-1.55, 2.658, 7.855], [-6.136, 5.326, 7.865], [-4.616, 2.667, 7.914], [-3.085, 5.319, 7.957], [-9.221, 0.026, 9.666], [-7.698, 2.71, 9.719], [-1.548, 2.649, 9.716], [-6.131, 5.328, 9.744], [-4.631, 2.661, 9.806], [-3.079, 5.3, 9.925], [-7.691, 4.496, 10.302], [-0.007, 1.796, 10.287], [-1.465, 4.4, 10.362], [-6.176, 1.774, 10.341], [-3.076, 1.804, 10.494], [-4.665, 4.404, 10.567], [-0.962, 4.159, 11.881], [-7.744, 4.783, 11.955], [-9.116, 1.732, 11.914], [-6.472, 1.691, 11.946], [-3.105, 2.077, 12.048], [-4.922, 4.326, 12.191], [-7.987, 0.927, 12.765], [-0.921, 4.49, 13.462], [-6.57, 4.208, 13.592], [-2.302, 5.286, 13.533], [-9.046, 0.283, 13.962], [-2.714, 1.928, 13.987], [-6.184, 1.47, 14.035], [-3.774, 4.153, 14.085], [-0.93, 3.136, 14.343], [-4.32, 0.847, 14.533], [-5.363, 3.28, 14.703], [-6.812, 1.518, 15.826], [-2.313, 1.616, 15.818], [-7.507, 4.216, 15.518], [-3.063, 4.217, 15.869], [-8.347, 0.516, 16.366], [-3.795, 0.594, 16.532], [-1.465, 3.228, 16.448], [-6.118, 3.241, 16.525], [-9.13, 2.229, 17.078], [-4.576, 2.266, 17.196], [-0.668, 4.9, 17.071], [-5.367, 4.942, 17.154], [-6.886, 3.334, 18.308], [-2.177, 3.272, 18.277], [-7.699, 0.602, 18.238], [-3.049, 0.611, 18.337], [-8.395, 2.325, 18.94], [-3.789, 2.358, 18.972], [-1.446, 4.99, 18.925], [-6.105, 5.033, 18.976], [-9.211, 3.938, 19.737], [-4.498, 4.1, 19.652], [-0.722, 1.355, 19.587], [-5.389, 1.439, 19.672]]}, "structure_relaxed_in_r2scan": {"lattice_angstrom": [[0.0, 5.329, 0.0], [-9.23, 0.0, 0.0], [1.124, -0.45, 36.455]], "species": ["O", "O", "O", "O", "Rh", "Rh", "Rh", "Rh", "O", "O", "O", "O", "O", "O", "O", "Si", "O", "Si", "Si", "Si", "Si", "Si", "O", "C", "C", "C", "C", "C", "C", "Si", "Si", "Si", "Si", "Si", "Si", "C", "C", "C", "C", "C", "C", "Si", "Si", "Si", "Si", "Si", "Si", "C", "C", "C", "C", "C", "C", "Si", "Si", "Si", "Si", "Si", "Si", "C", "C", "C", "C", "C", "C", "Si", "Si", "Si", "Si", "Si", "Si", "C", "C", "C", "C", "C", "C", "Si", "Si", "Si", "Si", "Si", "Si", "C", "C", "C", "C", "C", "C", "Si", "Si", "Si", "Si", "Si", "Si", "C", "C", "C", "C", "C", "C", "Si", "Si", "Si", "Si", "Si", "Si", "C", "C", "C", "C", "C", "C", "Si", "Si", "Si", "Si", "Si", "Si", "C", "C", "C", "C", "C", "C", "Si", "Si", "Si", "Si", "Si", "Si", "O", "O", "O", "O", "O", "O", "Si", "Si", "Rh", "O", "O", "Rh", "Rh", "Rh", "O", "O", "O", "O", "O", "O", "O", "Rh", "Rh", "Rh", "Rh", "O", "O", "O", "O", "O", "O", "O", "O", "Rh", "Rh", "Rh", "Rh", "O", "O", "O", "O"], "cartesian_positions_angstrom": [[-4.223, 2.905, -15.702], [-3.323, 0.108, -15.609], [-7.94, 0.241, -15.594], [-8.854, 2.866, -15.605], [-2.73, 1.906, -15.106], [-0.247, 4.611, -15.012], [-4.942, 4.587, -14.962], [-7.281, 1.959, -14.911], [-5.586, 0.957, -14.195], [-1.241, 0.868, -14.177], [-6.457, 3.628, -13.961], [-3.474, 1.633, -13.009], [-1.461, 3.271, -12.912], [-4.371, 4.188, -12.854], [-8.226, 2.109, -12.821], [-2.116, 0.687, -12.825], [-8.548, 4.753, -12.785], [-5.197, 1.151, -12.529], [-5.816, 3.325, -12.447], [-9.188, 3.33, -12.216], [-2.829, 3.965, -12.217], [-7.57, 0.673, -12.161], [-1.135, 1.142, -11.604], [-6.173, 3.568, -10.521], [-4.66, 0.899, -10.519], [-3.056, 3.564, -10.423], [0.006, 3.497, -10.37], [-7.743, 0.859, -10.322], [-1.521, 0.901, -10.219], [-4.638, 4.476, -9.849], [-3.14, 1.781, -9.804], [-6.163, 1.775, -9.805], [-7.684, 4.418, -9.759], [-1.522, 4.406, -9.715], [-9.211, 1.765, -9.628], [-4.621, 4.441, -7.931], [-3.094, 1.781, -7.897], [-6.157, 1.785, -7.901], [-7.685, 4.424, -7.872], [-1.535, 4.43, -7.851], [-9.216, 1.778, -7.789], [-6.147, 0.003, -7.26], [-4.625, 2.671, -7.259], [-3.09, 0.003, -7.26], [-1.55, 2.654, -7.22], [-9.22, 5.316, -7.214], [-7.675, 2.665, -7.208], [-6.15, 5.333, -5.36], [-7.683, 2.665, -5.329], [-3.08, 5.33, -5.361], [-4.616, 2.67, -5.36], [0.002, -0.011, -5.333], [-1.546, 2.659, -5.338], [-7.684, 4.44, -4.71], [0.001, 1.773, -4.712], [-4.615, 4.442, -4.721], [-6.148, 1.777, -4.715], [-1.544, 4.437, -4.714], [-3.083, 1.775, -4.717], [-7.692, 4.441, -2.831], [0.0, 1.776, -2.831], [-4.615, 4.441, -2.831], [-6.153, 1.776, -2.831], [-1.538, 4.441, -2.831], [-3.077, 1.776, -2.831], [0.0, 3.553, -2.204], [-1.538, 0.888, -2.204], [-6.153, 3.553, -2.204], [-7.692, 0.888, -2.204], [-3.077, 3.553, -2.204], [-4.615, 0.888, -2.204], [0.0, 3.553, -0.317], [-1.538, 0.888, -0.317], [-6.153, 3.553, -0.317], [-7.692, 0.888, -0.317], [-3.077, 3.553, -0.317], [-4.615, 0.888, -0.317], [-6.153, 5.329, 0.314], [-7.692, 2.664, 0.314], [-3.077, 5.329, 0.314], [-4.615, 2.664, 0.314], [0.0, 0.0, 0.314], [-1.538, 2.664, 0.314], [-6.153, 5.329, 2.206], [-7.692, 2.664, 2.206], [-3.077, 5.329, 2.206], [-4.615, 2.664, 2.206], [0.0, 0.0, 2.206], [-1.538, 2.664, 2.206], [0.0, 3.553, 2.831], [-1.538, 0.888, 2.831], [-6.153, 3.553, 2.831], [-7.692, 0.888, 2.831], [-3.077, 3.553, 2.831], [-4.615, 0.888, 2.831], [0.002, 3.558, 4.71], [-1.539, 0.888, 4.714], [-6.143, 3.55, 4.714], [-7.685, 0.892, 4.706], [-3.074, 3.543, 4.719], [-4.611, 0.881, 4.717], [-7.681, 4.444, 5.332], [0.004, 1.781, 5.332], [-4.603, 4.435, 5.36], [-6.144, 1.775, 5.349], [-1.543, 4.442, 5.348], [-3.079, 1.765, 5.364], [-9.225, 1.784, 7.2], [-7.675, 4.448, 7.201], [-6.143, 1.776, 7.232], [-1.546, 4.443, 7.231], [-4.597, 4.433, 7.251], [-3.083, 1.759, 7.257], [0.009, 0.004, 7.814], [-7.684, 2.677, 7.834], [-1.541, 2.657, 7.85], [-6.13, 5.323, 7.864], [-4.612, 2.663, 7.907], [-3.076, 5.317, 7.945], [-9.215, 0.02, 9.668], [-7.685, 2.699, 9.719], [-1.539, 2.649, 9.712], [-6.123, 5.322, 9.746], [-4.626, 2.657, 9.804], [-3.065, 5.303, 9.916], [-7.686, 4.484, 10.287], [0.001, 1.795, 10.272], [-1.46, 4.4, 10.359], [-6.167, 1.767, 10.346], [-3.067, 1.804, 10.468], [-4.646, 4.404, 10.537], [-0.99, 4.164, 11.892], [-7.749, 4.77, 11.949], [-9.124, 1.728, 11.904], [-6.473, 1.67, 11.962], [-3.096, 2.065, 12.031], [-4.895, 4.312, 12.187], [-7.988, 0.927, 12.735], [-0.933, 4.504, 13.462], [-6.554, 4.234, 13.558], [-2.307, 5.312, 13.571], [-9.027, 0.268, 13.96], [-2.729, 1.969, 13.965], [-6.213, 1.484, 14.073], [-3.794, 4.164, 14.054], [-0.941, 3.149, 14.361], [-4.342, 0.868, 14.451], [-5.391, 3.27, 14.719], [-6.937, 1.619, 15.805], [-2.439, 1.709, 15.809], [-7.515, 4.292, 15.573], [-3.086, 4.289, 15.846], [-8.404, 0.538, 16.386], [-3.852, 0.618, 16.521], [-1.517, 3.256, 16.462], [-6.179, 3.282, 16.543], [-9.235, 2.218, 17.121], [-4.69, 2.249, 17.245], [-0.704, 4.898, 17.117], [-5.396, 4.956, 17.181], [-6.989, 3.403, 18.311], [-2.284, 3.333, 18.267], [-7.715, 0.654, 18.24], [-3.093, 0.665, 18.322], [-8.461, 2.341, 18.964], [-3.851, 2.384, 18.99], [-1.511, 5.005, 18.954], [-6.155, 5.061, 19.004], [-9.353, 3.886, 19.809], [-4.6, 4.088, 19.708], [-0.726, 1.312, 19.64], [-5.39, 1.412, 19.733]]}}], "notes_on_the_results": {"notes": ["in all of its cells the two crystals have mixed, so the interface isn't abrupt: the barrier there is that of the mixed layer found, and not of the contact's own crystal and face, and the interface energy includes the heat of that reaction, as far as this thin cell and short search let it go", "the search could add or remove atoms at the chemical potentials given, as if from a reservoir, and the interface energy includes what that gained; had the two crystals been their only source, with pure elements left over, the same cells would give −3.08 J/m², or less if those elements reacted in turn"]}, "run_times": ["structure search with the learned potential PET-MAD, 2 runs (172 to 197 atoms): 721 to 848 s each on 16 vCPUs (AMD EPYC).", "r²SCAN relaxation in our DFT code, 2 runs (172 to 197 atoms): 725 to 769 s each on 16 vCPUs (Intel Xeon).", "r²SCAN single point in our DFT code (197 atoms): 1,082 s on 16 vCPUs (Intel Xeon).", "r²SCAN single point in our DFT code (172 atoms): 244 s on 16 vCPUs (AMD EPYC)."]}